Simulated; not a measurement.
{"formula": "LaYIr4Si4", "space_group": "P4/mmm", "property": "relaxed structure and formation energy", "method": {"name": "r²SCAN", "program": "our DFT code", "known_error": "On alloys and other crystals with few anions or none in our tests, it missed measured formation enthalpies by 0.05 eV per atom and volumes by 1.5% on average. Its competing phases and elements may have used one too. Put on one zero, their energies agreed within 0.13 meV per atom in nine of ten, but about one magnetic run in fifty ended in another state."}, "notes": ["A learned potential took the relaxation's first steps, and DFT finished it. No distortion of lower symmetry was looked for, except any that an order of spins or orbitals brings, so the crystal may be unstable against one.", "The values with spin–orbit coupling rest on a further run, with no atom moved. All the others leave it out. In our tests on six compounds, our DFT code and VASP differed by 0.01 eV per atom on average in the coupling's effect on the formation energy.", "The hull is built from a list of measured and predicted phases of these elements, in the same method. Most of those were relaxed by a learned potential and then loosely by DFT, which in a few left the potential's cell as it was.", "In our tests the cohesive energies of 22 transition metals missed by 0.4 eV per atom on average, and a compound carries its elements' errors in proportion.", "The states at the Fermi level are averaged over about 0.1 eV.", "A label such as Si1 counts that element's sites, in the structure's order.", "Our list of phases has no other structure of this formula, so none was compared."], "structure": {"cell": {"a": 4.092, "c": 10.162}, "sites": [["La", "1a", 0, 0, 0], ["Y", "1d", 0.5, 0.5, 0.5], ["Ir", "4i", 0, 0.5, 0.2568], ["Si", "2g", 0, 0, 0.3806], ["Si", "2h", 0.5, 0.5, 0.1327]], "relaxed_in": "r²SCAN", "before_relaxation": {"source": "a guess, made by putting other elements into another crystal's structure, and relaxing or resizing it with learned potentials", "space_group": "P4/mmm", "cell": {"a": 4.104, "c": 10.15}, "sites": [["La", "1a", 0, 0, 0], ["Y", "1d", 0.5, 0.5, 0.5], ["Ir", "4i", 0, 0.5, 0.2573], ["Si", "2g", 0, 0, 0.379], ["Si", "2h", 0.5, 0.5, 0.1338]]}}, "values": {"formation_energy_eV_per_atom": -1.15, "energy_above_hull_meV_per_atom": 0, "cohesive_energy_eV_per_atom": 6.67, "band_gap_eV": 0.0, "states_at_fermi_level_per_eV_per_atom": 0.35, "unenhanced_sommerfeld_coefficient_mJ_per_K2_per_mol_of_atoms": 0.82, "density_g_per_cm3": 10.82, "volume_Å3_per_atom": 17.02, "magnetic_order": "none", "formation_energy_with_spin_orbit_eV_per_atom": -1.133, "band_gap_with_spin_orbit_eV": 0.0, "states_at_fermi_level_with_spin_orbit_per_eV_per_atom": 0.34, "dimensions_of_bonding": 3, "is_polar": false, "nearest_neighbours_Å": {"Ir–Si": 2.4, "Y–Si": 3.14, "La–Si": 3.19}, "neighbours": {"La": "8 Si at 3.19 Å and 8 Ir at 3.32 Å", "Y": "8 Si at 3.14 Å and 8 Ir at 3.21 Å [2 more Si at 3.73 Å]", "Ir": "4 Si at 2.40 Å, 4 Ir at 2.89 Å, 2 Y at 3.21 Å and 2 La at 3.32 Å", "Si1": "4 Ir at 2.40 Å, 1 Si at 2.43 Å and 4 Y at 3.14 Å", "Si2": "4 Ir at 2.40 Å, 1 Si at 2.70 Å and 4 La at 3.19 Å"}, "lowest_mixture_of_other_formulas": [{"formula": "LaIr2Si2", "space_group": "I4/mmm", "share_of_atoms": 0.5, "formation_energy_eV_per_atom": -1.125, "structure_is_from": "the Materials Project"}, {"formula": "YIr2Si2", "space_group": "I4/mmm", "share_of_atoms": 0.5, "formation_energy_eV_per_atom": -1.175, "structure_is_from": "the Materials Project"}], "energy_above_that_mixture_meV_per_atom": 0}, "notes_on_the_results": {"notes": ["The formation energy is relative to double hcp La, hcp Y (ferromagnetic in r²SCAN, unlike the real metal; the moments lower it by about 40 meV per atom), fcc Ir and diamond Si.", "The relaxed crystal is itself among the listed phases, one built by analogy with a form of LaYMn₄Si₄.", "No lower state came from starting with parallel spins."]}, "run_times": {"relaxation_and_ground_state": ["The learned potential PET-MAD, first guess at the structure, which DFT may not use (10 atoms): 10 s on 4 vCPUs (AMD EPYC).", "Our DFT code, r²SCAN single point, 5 runs (10 atoms): from 10 s (196 k-points, light settings) to 16 s (576 k-points) on 4 vCPUs (AMD EPYC), summing to 66 s.", "Our DFT code, r²SCAN relaxation (10 atoms, 256 k-points, 5 steps): 12 s on 16 vCPUs (AMD EPYC).", "Our DFT code, r²SCAN single point with band energies (10 atoms, 256 k-points, bands at 148 k-points): 9 s on 16 vCPUs (AMD EPYC).", "Our DFT code, r²SCAN single point with density of states (10 atoms, 147 k-points, 1,176-point k-mesh for the density of states): 18 s on 4 vCPUs (AMD EPYC).", "Our DFT code, r²SCAN+SOC single point with density of states (10 atoms, 147 k-points, 1,176-point k-mesh for the density of states): 20 s on 16 vCPUs (AMD EPYC).", "Together these used 17 vCPU-minutes."]}}